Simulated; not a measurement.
{"formula": "Sr3Ga2N4", "space_group": "C2/c", "property": "electric field gradients and quadrupole couplings", "method": {"name": "r²SCAN", "program": "dft", "known_error": "In our tests on 74 crystals, 83 quadrupole couplings of various elements lay typically 10% from the measured ones, and within 25% four times in five, though small ones can be far off."}, "notes": ["The gradients are for atoms at rest. Vzz is the tensor's principal value of largest size. A coupling is the size of eQVzz/h, for the isotope's tabulated quadrupole moment Q (Stone, IAEA, INDC(NDS)-0833, 2021). A site's number counts its element's sites in the structure's order.", "The remaining notes are on the crystal's structure and ground state.", "The gap in r²SCAN is typically 20 to 30% too narrow, by our tests."], "caution": "Some of these results are doubtful; see the notes after them.", "structure": {"cell": {"a": 11.239, "b": 8.712, "c": 5.76, "beta": 92.54}, "sites": [["Sr", "4e", 0, 0.1023, 0.25], ["Sr", "8f", 0.121, 0.3637, 0.5571], ["Ga", "8f", 0.2055, 0.1184, 0.9175], ["N", "8f", 0.1245, 0.3171, 0.0195], ["N", "8f", 0.1652, 0.073, 0.5866]], "relaxed_in": "r²SCAN", "starting_structure": "a calculated one from the Alexandria database"}, "values": {"sites": {"Sr1": {"Vzz_1e21_V_per_m2": -8.69, "asymmetry": 0.2, "isotope": "87Sr", "quadrupole_coupling_size_MHz": 64.1, "highest_NQR_line_MHz": 10.7}, "Sr2": {"Vzz_1e21_V_per_m2": 6.18, "asymmetry": 0.84, "isotope": "87Sr", "quadrupole_coupling_size_MHz": 45.6, "highest_NQR_line_MHz": 7.15}, "Ga": {"Vzz_1e21_V_per_m2": 2.68, "asymmetry": 0.61, "Vzz_axis": "at 82° to its shortest bond (to N)", "isotope": "69Ga", "quadrupole_coupling_size_MHz": 11.1, "highest_NQR_line_MHz": 5.88}, "N1": {"Vzz_1e21_V_per_m2": -3.25, "asymmetry": 0.34, "isotope": "14N", "quadrupole_coupling_size_MHz": 1.61, "highest_NQR_line_MHz": 1.34}, "N2": {"Vzz_1e21_V_per_m2": 4.25, "asymmetry": 0.64, "isotope": "14N", "quadrupole_coupling_size_MHz": 2.1, "highest_NQR_line_MHz": 1.91}}}, "ground_state": {"method": "r²SCAN", "program": "dft", "energy_above_hull_meV_per_atom": 12, "magnetic_order": "none"}, "notes_on_the_results": {"notes": ["By Löwdin's projections, Ga's p orbital along the axis of Vzz holds 0.53 electrons, and the two across it 0.52 each on average. These counts move charge from anions to cations, so they compare only between sites with like neighbours, and to about 0.03 electron. In our tests an imbalance of under 0.2 electron followed the gradient poorly.", "Where the asymmetry is near 1, Vzz's sign and axis say little.", "The remaining notes are on the crystal's structure and ground state.", "The crystal lies 12 meV per atom above another structure of this formula, one from the Materials Project in space group Pnna."]}, "run_times": {"this_property": ["r²SCAN single point with electric field gradients (18 atoms, 147 k-points): 8 s on 16 vCPUs (AMD EPYC).", "r²SCAN single point (18 atoms, 147 k-points): 13 s on 16 vCPUs (AMD EPYC).", "Together these used 5.6 vCPU-minutes."]}}